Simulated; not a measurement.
{"formula": "PrPO4", "space_group": "P2_1/c", "property": "refractive index and optical absorption", "method": {"name": "r²SCAN by independent particles, moved to HSE06's gap, without excitons, local fields, phonons or spin–orbit coupling", "program": "our DFT code"}, "notes": ["The 4f electrons of Pr are held in the core, so every transition from or to them is missing, and the real crystal can absorb light below these onsets.", "The onsets share the error of HSE06's gap. In our tests on 19 crystals other than halides to which it gave over 6 eV, HSE06 missed the measured gap, mostly an edge of absorption, by 0.65 eV on average, and was usually too narrow.", "The remaining notes are on the crystal's structure and ground state.", "Pr is calculated as trivalent, with its 4f electrons held in the core, so their moment and levels are left out. Its PAW file is pslibrary's, regenerated with an added f projector that was set by agreement with VASP.", "The gap in r²SCAN is usually too narrow, but the 4f levels that are left out, above all Pr's and Tb's, can really lie inside a wide gap, and make the real one narrower still."], "caution": "The crystal's structure or ground state is in some doubt; see the notes after the results.", "values": {"refractive_index_at_long_wavelengths": 1.78, "electronic_permittivity": 3.17, "refractive_index_at_589_nm": 1.8, "refractive_index_at_589_nm_by_polarisation": {"along b": 1.78, "nearly perpendicular to the ab plane": 1.78, "at 4° from a": 1.83}, "birefringence_at_long_wavelengths": 0.051, "birefringence_at_589_nm": 0.054, "abbe_number": 65, "onset_of_direct_absorption_at_1_per_μm_eV": 7.63, "onset_above_band_gap_eV": 0.2, "onset_of_direct_absorption_at_10_per_μm_eV": 7.89, "direct_absorption_at_589_nm_per_μm": 0, "efficiency_of_an_ideal_solar_cell_0.5_μm_thick_by_direct_absorption_percent": 0.0}, "structure": {"cell": {"a": 6.453, "b": 7.034, "c": 8.215, "beta": 126.29}, "sites": [["Pr", "4e", 0.1823, 0.1583, 0.282], ["P", "4e", 0.3091, 0.6627, 0.1965], ["O", "4e", 0.1179, 0.6684, 0.6191], ["O", "4e", 0.1931, 0.5062, 0.2506], ["O", "4e", 0.3335, 0.6056, 0.0275], ["O", "4e", 0.4153, 0.2129, 0.1262]], "relaxed_in": "r²SCAN", "starting_structure": "a measured one from the Crystallography Open Database"}, "ground_state": {"method": "r²SCAN", "program": "our DFT code", "energy_above_hull_meV_per_atom": 0, "magnetic_order_without_4f_moments": "none"}, "notes_on_the_results": {"notes": ["Every transition is moved up by 1.14 eV, which makes the least direct gap 7.50 eV, as in HSE06. The band gap in HSE06 is 7.44 eV, and without phonons nothing is absorbed between the two.", "The transition across r²SCAN's least direct gap, at Γ, is weak: its Kane energy 2|p|²/m is 0.16 eV, as a mean over polarisations. The first transition at that point whose mean Kane energy is 1 eV or more lies 0.97 eV higher.", "The polarisations' onsets lie close together: their spread, from where one reaches 1 per μm to where all do, is 0.06 eV.", "Up to 14 eV, the mean ε₂, smoothed, has peaks of 4.7 at 10.2 eV and 3.2 at 12.8 eV.", "The remaining notes are on the crystal's structure and ground state.", "Only estimates put some other structures of this formula higher, so one may still be lower. They rest partly on a stored DFT result in VASP's r²SCAN, shifted by a fit to the scale of our DFT code's r²SCAN, and partly on a structure that a learned potential relaxed, and DFT didn't."], "on_the_method": {"known_error": "We have no test with 4f electrons held in the core, and in our tests on 54 other crystals with direct gaps over 1.2 eV, it missed the refractive index measured below the gap by 3% on average."}}, "run_times": {"this_property": ["Our DFT code, HSE06 single point with band energies (24 atoms, 3×3×3 k-mesh, bands at 10 k-points): 3.2 min on 16 vCPUs (AMD EPYC).", "Our DFT code, r²SCAN single point with independent-particle optics, 2 runs (24 atoms, 60 k-points): 32 s (1 k-point for the optics, 67 empty bands) and 11 min (92 empty bands) on 4 vCPUs (AMD EPYC).", "Together these used 97 vCPU-minutes."]}}